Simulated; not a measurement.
{"formula": "CaRuO4", "space_group": "I4_1/amd", "property": "electric field gradients and quadrupole couplings", "method": {"name": "r²SCAN", "program": "dft", "known_error": "In our tests on 74 crystals, none a known magnet or with a U, 83 quadrupole couplings lay typically 10% from the measured ones, but small ones can be far off, and in four salts with nearly degenerate d orbitals Fe's Mössbauer splittings were mostly 1.6 to 3 times too large."}, "notes": ["The gradients are for atoms at rest. Vzz is the tensor's principal value of largest size. A coupling is the size of eQVzz/h, for the isotope's tabulated quadrupole moment Q (Stone, IAEA, INDC(NDS)-0833, 2021).", "The gradients are those of the magnetic state, whose order, uneven filling of the orbitals or slight distortion can give a site a gradient or an asymmetry that the structure's symmetry forbids. Where it makes a site's atoms differ, the largest is given. An NQR line leaves out the hyperfine field of that order, which would split it.", "The remaining notes are on the crystal's structure and ground state.", "r²SCAN can choose the wrong magnetic order, or give one to a crystal that really has none."], "caution": "The crystal's structure or ground state is in some doubt; see the notes after the results.", "structure": {"origin_choice": 2, "cell": {"a": 7.367, "c": 6.514}, "sites": [["Ca", "4a", 0, 0.75, 0.125], ["Ru", "4b", 0, 0.25, 0.375], ["O", "16h", 0, 0.0651, 0.2021]], "relaxed_in": "r²SCAN", "starting_structure": "a calculated one from the Alexandria database"}, "values": {"sites": {"Ca": {"Vzz_1e21_V_per_m2": 1.35, "asymmetry": 0.0, "isotope": "43Ca", "quadrupole_coupling_size_MHz": 1.33, "highest_NQR_line_MHz": 0.286}, "Ru": {"Vzz_1e21_V_per_m2": -5.77, "asymmetry": 0.0, "isotope": "101Ru", "quadrupole_coupling_size_MHz": 64.1, "highest_NQR_line_MHz": 19.2}, "O": {"Vzz_1e21_V_per_m2": 9.48, "asymmetry": 0.01, "Vzz_axis": "towards a neighbouring Ru", "isotope": "17O", "quadrupole_coupling_size_MHz": 5.87, "highest_NQR_line_MHz": 1.76}}}, "ground_state": {"method": "r²SCAN", "program": "dft", "energy_above_hull_meV_per_atom": 57, "magnetic_order": "antiferromagnetic"}, "notes_on_the_results": {"notes": ["Among the atoms of O, Vzz lies along 4 different directions.", "By Löwdin's projections, O's p orbital along the axis of Vzz holds 1.42 electrons, and the two across it 1.69 each on average. These counts move charge from anions to cations, so they compare only between sites with like neighbours, and to about 0.03 electron. In our tests such counts followed large changes of a gradient, but not always those of about 10%.", "The remaining notes are on the crystal's structure and ground state.", "Another structure of this formula, one from OQMD in space group Pbcn, lies 53 meV per atom below the crystal.", "Without a U, the gap in r²SCAN of a compound with moments on an open d shell can be several times too narrow.", "The ground state leaves out spin–orbit coupling, which is strong on Ru, and can change or remove the moments, and with them the order and any gap."]}, "run_times": {"this_property": ["r²SCAN single point with electric field gradients (12 atoms, 6×6×6 k-mesh, spin-polarised): 36 s on 4 vCPUs (AMD EPYC).", "r²SCAN single point (12 atoms, 6×6×6 k-mesh, spin-polarised): 43 s on 4 vCPUs (AMD EPYC).", "Together these used 5.3 vCPU-minutes."]}}